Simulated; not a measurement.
{"formula": "Cd7ZnTe8", "space_group": "F-43m", "property": "point defect", "of": {"defect": "Li on Cd's site", "site": ["Cd", "24g", 0.0015, 0.25, 0.25]}, "method": {"name": "HSE06 supercell at one k-point, with the atoms held where r²SCAN+rVV10 left them after a search in PBEsol, and corrected for its size", "program": "VASP 6.6.1, with our DFT code for the band gap and the permittivities, and pydefect 0.10.1 for the correction", "known_error": "Only two deep acceptors' levels were checked, which were 0.06 and 0.13 eV deeper than measured."}, "notes": ["Only the nearest neighbours are listed, so longer bonds may be left out.", "A shallow level's depth isn't the hybrid's own, since the model takes its mass and permittivity from the study in r²SCAN.", "The remaining notes are on the crystal's structure and ground state.", "Without spin–orbit coupling, a narrow gap in r²SCAN+rVV10 of a compound of Sb, Te, Hg or Tl can be too wide as well as too narrow.", "With spin–orbit coupling a gap in r²SCAN+rVV10 is usually too narrow, so it needn't be nearer the real one than the gap without."], "caution": "Some of these results are doubtful; see the notes after them.", "structure": {"cell": {"a": 12.924}, "sites": [["Cd", "4a", 0, 0, 0], ["Cd", "24g", 0.0015, 0.25, 0.25], ["Zn", "4b", 0.5, 0.5, 0.5], ["Te", "16e", 0.3804, 0.3804, 0.3804], ["Te", "16e", 0.8749, 0.8749, 0.8749]], "relaxed_in": "r²SCAN+rVV10", "starting_structure": "an ordered model of a disordered alloy, made by putting other elements into a structure from the Materials Project or the Crystallography Open Database and relaxing it with the learned potential PET-OMat"}, "values": {"host_band_gap_eV": 1.61, "stable_charges": [0, -1], "transition_levels": [{"charges": "0/-1", "above_valence_band_eV": 0.08, "below_conduction_band_eV": 1.53, "kind": "shallow acceptor"}]}, "ground_state": {"method": "r²SCAN+rVV10", "program": "our DFT code", "energy_above_hull_meV_per_atom": 7, "magnetic_order": "none"}, "notes_on_the_results": {"notes": ["Charges from +1 to −1 were calculated, in a supercell of 64 atoms whose images lie 12.9 Å apart. There, at one mean-value k-point, away from Γ, VASP relaxed eight defect structures with PBEsol, and then, with r²SCAN+rVV10, the best at each charge that the defect held. A relaxation stops, often at its first step in the second functional, once it is predicted to gain under 4 meV more in the first or 8 meV in the second, and that gain is counted. One that runs out of steps may have up to 50 meV left. The size correction (after Kumagai and Oba) uses a static permittivity of 10.5. Of two sites it is on the one that is lowest at a charge of −1, by 0.01 eV in PBEsol. Its other charges were started only there, and on another site its levels may differ.", "VASP then ran HSE06 on three of the defect's structures and on the perfect cell, with the atoms held. Those are the states that were stable in r²SCAN or might become so, and the hybrid hasn't tested any other charge. The valence-band top is the perfect cell's highest level, moved by r²SCAN's step from its k-point to the true top, and the gap of 1.6 eV is HSE06's by our DFT code. These values leave out spin–orbit coupling, which narrows the ground state's gap by 0.26 eV.", "As the Fermi level rises through the gap, the defect's charge goes from 0 to −1. (0/−1) is shallow: no deeper state of its hole was found, and a hydrogen-like model with a calculated band mass of 0.63 free-electron masses binds it by roughly 0.078 eV. No positive state was found to be stable in the gap (though the crossing (+1/−1) lies only 0.03 eV inside the valence band).", "Counting from the valence-band top, the study from r²SCAN+rVV10's energies, in the same gap, has (0/−1) shallow, about 0.078 eV from the valence-band top by a hydrogen-like model.", "At a charge of −1, it has 4 Te at 2.71 to 2.75 Å, where Cd had 4 Te at 2.82 Å.", "In HSE06 some of the charge is in a band at a charge of 0, so that state is left out.", "These further numbers aren't settled. A state at a charge of 0 isn't counted, since some of the charge is in a band. If it is counted, then by HSE06's own states, at +1, 0 and −1, (0/−1) lies 0.11 eV above the valence-band top. The energy of so spread a hole depends on the cell. At its one k-point, the perfect crystal's highest filled level lies 0.11 eV below the valence-band top, and the hole gains up to 0.06 eV by exchange with itself.", "The remaining notes are on the crystal's structure and ground state.", "The ground state's band edges weren't searched for again with spin–orbit coupling, so its gap with that may be too wide."]}, "run_times": {"this_property": ["Our DFT code, r²SCAN single point, 2 runs (16 atoms): 9 s (16 k-points) and 15 s (4×4×4 k-mesh) on 4 vCPUs (AMD EPYC).", "Our DFT code, r²SCAN single point with band energies, 3 runs (16 atoms): from 8 s (16 k-points, bands at 2 k-points) to 26 s (16 k-points, bands at 22 k-points) on 4 vCPUs (AMD EPYC), summing to 53 s.", "Our DFT code, HSE06 single point (16 atoms, 3×3×3 k-mesh): 67 s on 16 vCPUs (AMD EPYC).", "Our DFT code, r²SCAN DFPT Γ-point phonons, permittivity and Born charges with their ground state (16 atoms, 4×4×4 k-mesh, 4×4×4 k-mesh for the density and further k-points of its own for the field's response): 3.0 min on 16 vCPUs (AMD EPYC).", "pydefect, finite-size charge corrections, 9 runs: 2 to 3 s each on 4 vCPUs, summing to 21 s.", "Its runs, timed or not, include those on the perfect crystal, and the semilocal search for the defect's structures."]}}